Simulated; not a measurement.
{"formula": "Sc8CoAu2", "space_group": "C2/m", "property": "magnetic ground state among collinear orders", "method": {"name": "r²SCAN", "program": "dft", "known_error": "On metals of V to Ni other than oxides and halides in our tests, it told rightly whether a magnet has a net moment or is an antiferromagnet in 82 of 96, made strong magnets' net moments 14% too large on average, and gave moments to 13 of 22 that have no magnetic order. Its competing phases and elements may have used any of our builds. Put on one zero, their energies agreed within 0.13 meV per atom in nine of ten, but about one magnetic run in fifty ended in another state."}, "notes": ["The moments are spins alone, and a site's is that within a sphere whose radius is about 0.4 of its atom's shortest bond.", "A label such as Sc1 counts that element's sites, in the structure's order.", "The values with spin–orbit coupling rest on a further run, with no atom moved and the spins started along c. All the others leave it out.", "The polarisation is averaged over about 0.1 eV.", "Moments that are too large can reverse the polarisation's sign, as they do in iron.", "r²SCAN puts the magnetic metals Cr, Fe and Co too low in energy beside many of their compounds, so one that has been made can seem unstable, most of all where that element is among its competing phases.", "In our tests r²SCAN made most magnetic metals' net moments too large, a few by over half. A weak moment can be several times too large, and even a large one may not be real."], "caution": "Some of these results are doubtful; see the notes after them.", "values": {"magnetic_order": "ferromagnetic", "kind_of_order_is_decided_in_this_method": true, "net_moment_μB_per_formula_unit": 0.97, "magnetisation_T": 0.049, "site_moments_μB": {"Sc1": 0.06, "Sc2": -0.09, "Co": 1.25}, "spin_polarisation_at_fermi_level_percent": 79, "with_spin_orbit": {"sizes_of_spin_moments_μB": {"Co": 1.25}, "net_spin_moment_μB_per_formula_unit": 0.98}, "without_it_on_the_same_k_points": {"sizes_of_spin_moments_μB": {"Co": 1.25}, "net_spin_moment_μB_per_formula_unit": 0.96}, "list_of_orders": [{"order": "parallel spins", "energy_meV_per_magnetic_atom": 0}, {"order": "spins opposed in none of the Co–Co pairs at 4.79 Å, none at 6.37 Å and half at 8.32 Å", "energy_meV_per_magnetic_atom": 4.9}, {"order": "spins opposed in none of the Co–Co pairs at 4.79 Å, none at 6.37 Å and all at 8.32 Å", "energy_meV_per_magnetic_atom": 6.0}, {"order": "spins opposed in none of the Co–Co pairs at 4.79 Å, all at 6.37 Å and none at 8.32 Å", "energy_meV_per_magnetic_atom": 12.3}, {"order": "spins opposed in all of the Co–Co pairs at 4.79 Å, all at 6.37 Å and half at 8.32 Å", "energy_meV_per_magnetic_atom": 16.0}]}, "structure": {"cell": {"a": 15.944, "b": 4.794, "c": 6.367, "beta": 109.05}, "sites": [["Sc", "4i", 0.0947, 0, 0.4355], ["Sc", "4i", 0.1593, 0, 0.9581], ["Sc", "4i", 0.3024, 0, 0.7095], ["Sc", "4i", 0.4746, 0, 0.2086], ["Co", "2a", 0, 0, 0], ["Au", "4i", 0.3169, 0, 0.2981]], "relaxed_in": "r²SCAN", "starting_structure": "a guess, made by putting other elements into a known structure and scaling its cell"}, "ground_state": {"method": "r²SCAN", "program": "dft", "energy_above_hull_meV_per_atom": 8}, "notes_on_the_results": {"notes": ["By their coarse meshes of k-points, the list's energies can be several meV off.", "This is the lowest state found from eight collinear starts. The list's distances and energies, per Co, are from rougher runs with fewer k-points, on the structure relaxed from parallel spins. With the two compared states relaxed and with the full k-points, the best other state of short period (spins opposed in all of the pairs at 4.79 Å, all at 6.37 Å and half at 8.32 Å) lies 4.8 meV per Co higher. An order that turns over less often, as with two layers up and two down, or unevenly, as with one spin in four, lies closer to parallel spins, at +4.3 meV per Co with the full k-points, but isn't counted as the best other state. The list leaves out further states, from +25 up."]}}